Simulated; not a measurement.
{"formula": "CaSbAsO6", "space_group": "P-31c", "property": "spin–orbit splittings at the band edges", "method": {"name": "r²SCAN with spin–orbit coupling", "program": "dft", "known_error": "In our tests on 11 semiconductors with no atom heavier than tellurium, r²SCAN's split-off energies were typically 5% under the measured ones (in Carrier and Wei, arXiv:cond-mat/0403409), while its gaps are usually too narrow, and its spin splittings have had only one test against measurement (Sakano et al., arXiv:1205.3005)."}, "notes": ["The bands, and so the gap, were made self-consistent with spin–orbit coupling, with no atom moved.", "The crystal has an inversion, which with time reversal keeps every level twofold, so no band's spins are split.", "The remaining notes are on the crystal's structure and ground state.", "The gap in r²SCAN is typically 20 to 30% too narrow, by our tests."], "structure": {"cell": {"a": 5.058, "c": 10.092}, "sites": [["Ca", "2b", 0, 0, 0], ["Sb", "2c", "1/3", "2/3", 0.25], ["As", "2d", "2/3", "1/3", 0.25], ["O", "12i", 0.021, 0.3829, 0.6453]], "relaxed_in": "r²SCAN", "starting_structure": "a calculated one from the Alexandria database"}, "values": {"r²SCAN_gap_without_the_coupling_eV": 3.92, "r²SCAN_gap_with_the_coupling_eV": 3.93, "valence_top_at": "H", "conduction_bottom_at": "Γ", "valence_spin_splitting_meV": 0, "valence_spin_splitting_coefficient_α_eV_Å": 0, "conduction_spin_splitting_meV": 0, "conduction_spin_splitting_coefficient_α_eV_Å": 0}, "ground_state": {"method": "r²SCAN", "program": "dft", "energy_above_hull_meV_per_atom": 15, "magnetic_order": "none"}, "notes_on_the_results": {"notes": ["Without the coupling, neither edge is a threefold level that lies clear of the other bands, so no split-off energy is given."]}, "run_times": {"this_property": ["r²SCAN+SOC single point with band energies (18 atoms, 48 k-points, with a search for the band edges over many further k-points): 16 s on 16 vCPUs (AMD EPYC)."]}}